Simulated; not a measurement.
{"formula": "CsPbCuF6", "space_group": "Imma", "property": "magnetic ground state among collinear orders", "method": {"name": "r²SCAN", "program": "dft", "known_error": "On insulators without a U in our tests, it told rightly whether a magnet has a net moment or is an antiferromagnet in 124 of 135, missed measured ordered moments by 0.4 μB on average, and gave an order to 9 of 22 that really have none. Its competing phases and elements may have used any of our builds. Put on one zero, their energies agreed within 0.13 meV per atom in nine of ten, but about one magnetic run in fifty ended in another state."}, "notes": ["The moments are spins alone, and a site's is that within a sphere whose radius is about 0.4 of its atom's shortest bond.", "A label such as F3 counts that element's sites, in the structure's order.", "The values with spin–orbit coupling rest on a further run, with no atom moved and the spins started along c. All the others leave it out."], "caution": "Some of these results are doubtful; see the notes after them.", "values": {"magnetic_order": "antiferromagnetic", "kind_of_order_is_decided_in_this_method": true, "net_moment_μB_per_formula_unit": 0.0, "site_moments_μB": {"Cu": [1.16, -1.16], "F3": [0.12, -0.12]}, "with_spin_orbit": {"sizes_of_spin_moments_μB": {"Cu": 1.15}}, "without_it_on_the_same_k_points": {"sizes_of_spin_moments_μB": {"Cu": 1.16}}, "list_of_orders": [{"order": "parallel spins", "energy_meV_per_magnetic_atom": 0}, {"order": "spins opposed in none of the Cu–Cu pairs at 3.81 Å and all at 6.52 Å", "energy_meV_per_magnetic_atom": 3.2}, {"order": "spins opposed in none of the Cu–Cu pairs at 3.81 Å and half at 6.52 Å", "energy_meV_per_magnetic_atom": 5.1}, {"order": "the ground state's order (spins opposed in all of the Cu–Cu pairs at 3.81 Å and none at 6.52 Å)", "energy_meV_per_magnetic_atom": 17.7}]}, "structure": {"cell": {"a": 7.454, "b": 8.176, "c": 10.387}, "sites": [["Cs", "4e", 0, 0.25, 0.597], ["Pb", "4a", 0, 0, 0], ["Cu", "4c", 0.25, 0.25, 0.25], ["F", "4e", 0, 0.25, 0.2114], ["F", "4e", 0, 0.25, 0.8823], ["F", "16j", 0.2262, 0.0871, 0.3773]], "relaxed_in": "r²SCAN", "starting_structure": "a calculated one from the Alexandria database"}, "ground_state": {"method": "r²SCAN", "program": "dft", "energy_above_hull_meV_per_atom": 51}, "notes_on_the_results": {"notes": ["By their coarse meshes of k-points, the list's energies can be several meV off.", "Spins are opposed in all of the Cu–Cu pairs at 3.73 Å. The spins form alternating (100) layers, 3.7 Å apart. The pairs that F bridges at over 140° are Cu–F–Cu at 3.73 Å (156°), all opposed.", "This is the lowest state found from nine collinear starts. The list's distances and energies, per Cu, are from rougher runs with fewer k-points, on the structure relaxed from parallel spins. With the two compared states relaxed and with the full k-points, this state lies 37 meV per Cu below parallel spins. The list leaves out further states, from +23 up.", "This order ends lower than in the list, after a relaxation that strains the crystal by up to 2.3% and shifts atoms by up to 0.07 Å.", "The ground state's band edges weren't searched for again with spin–orbit coupling, so its gap with that may be too wide.", "Without a U, the gap in r²SCAN of a compound with moments on an open d shell can be several times too narrow."]}}